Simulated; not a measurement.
{"step": "WH2* + H* → WH* + H2*", "face": "W(110)", "about": "Part of a network of reactions for the thermal atomic layer deposition of W on itself. The slab was cut from the crystal at rev-vdW-DF2's lattice (a = 3.172 Å), and is 6.7 Å thick, with its lowest 50% of atoms held. In rev-vdW-DF2's tests of this slab with Cl, CO and an adatom, a finer k-mesh than the energies' moved an energy of adsorption by up to 0.04 eV (2.1%), a wider cell (where the site was the same) by 0.010 eV (0.5%), and more held layers by 0.02 eV (0.8%), where the percentages are of those energies' mean size.", "method": "Plane-wave PAW DFT in our DFT code. rev-vdW-DF2 made the structures and vibrations, from starts that learned potentials proposed, and r²SCAN+rVV10, optB88-vdW and RPBE are single points on those structures. optB88-vdW is close kin to rev-vdW-DF2, so their agreement shows little, and RPBE has no dispersion, so it binds large fragments too weakly. A star marks what is adsorbed. Each fragment is alone in its cell on a clean face, where a film that grows is crowded and rough. Energies are electronic, with no zero-point energy unless they say so. The slab is W64, with its lowest 32 atoms held, in a cell of 1.14 nm² by 22.5 Å, with a dipole correction. Its k-mesh is 3×3 for structures and 3×3 for energies, which are extrapolated from a Gaussian smearing of 0.2 eV. Each energy had a search for lower electronic states. rev-vdW-DF2's also tested for a magnet, and the other methods have spin only where it found one. Reactants and products are each at their lowest found, and apart, from runs that aren't among those timed here. For a metal complex that any cycle doses, a whole silane, H2, O2, O3 and N2O, that is only among the forms in which it lands from the gas.", "search": "The learned potential PET-MAD began 36 scans and 80 guesses with the bonds half made, and refined the lowest, which it also tried at 24 other places. Another learned potential climbed from 32 copies of the lowest tops.", "known_errors": ["Against 9 binding energies of H, O and small molecules on Ru, Rh and Ir, derived from measurements, the mean absolute error was 0.33 eV (29% of the mean size) in rev-vdW-DF2, 0.49 (43%) in r²SCAN+rVV10, 0.33 (29%) in optB88-vdW and 0.29 (25%) in RPBE. In rev-vdW-DF2, all of them were too strong. RPBE's error is mostly that of NH₃ and two alkanes, which it binds too weakly or not at all. In rev-vdW-DF2, 7 differences between them of over 0.2 eV (0.61 on average) were 25% off, and 100% had the right sign. So rev-vdW-DF2 missed our pass mark (0.2 eV and 25%, with differences under 50% off and 85% right in sign). Trends between faces are barely tested. No measured case had a halogen, a precursor or a large ligand, or was on Mo or a compound.", "In all 26 whole reactions that were checked against tabulated enthalpies (of metal halides, carbonyls and RuO₄), all four methods put the way from the gaseous precursor to the film too far uphill, by a mean 1.6 to 1.9 eV a molecule (47% to 57% of the mean size). Their spread doesn't show this error, and how it's shared among the steps is unknown.", "A random 162 steps were searched again on PET-MAD alone, about three times as hard and from another seed. In rev-vdW-DF2 its top was over 0.1 eV lower (about 14% of a typical barrier) in 24, and that much higher in 11. Only 10 of the lower ones were converged saddles that lead to the products, and those were at most 0.5 eV lower.", "As a test of the program alone, VASP made r²SCAN+rVV10 single points on the same structures for 1099 steps of smaller fragments without spin. Its barriers differed from our DFT code's by a mean 0.004 eV (0.6% of their mean size), and by at most 0.03."], "outcome": "Its barrier is unknown, which doesn't show that the step is slow. DFT converged no saddle on the lowest proposed path, and gave no sound estimate of its top.", "reaction_energy_eV": {"rev-vdW-DF2": 1.28, "r²SCAN+rVV10": 1.43, "optB88-vdW": 1.28, "RPBE": 1.26, "range": "0.17 eV, 13% of their mean size (0.15 eV without RPBE)", "signs": "agree"}, "run_times": ["a search for a fragment's poses with the learned potential PET-MAD (67 atoms): 88 s on 16 vCPUs (AMD EPYC).", "a search for a step's saddles with the learned potential PET-MAD (68 atoms): 2,206 s on 16 vCPUs (AMD EPYC).", "rev-vdW-DF2 search for a saddle and its ends in our DFT code, with the learned potential PET-MAD choosing the steps (68 atoms): 9,019 s on 16 vCPUs (Intel Xeon).", "rev-vdW-DF2 relaxation of a slab in our DFT code (64 atoms): 78 s on 16 vCPUs (Intel Xeon).", "rev-vdW-DF2 single point on a slab in our DFT code, with a search for lower electronic states, 2 runs (64 atoms): 122 to 322 s each on 16 vCPUs (AMD EPYC, Intel Xeon).", "r²SCAN+rVV10 single point on a slab in our DFT code, with a search for lower electronic states (64 atoms): 151 s on 16 vCPUs (AMD EPYC).", "optB88-vdW single point on a slab in our DFT code, with a search for lower electronic states (64 atoms): 45 s on 16 vCPUs (AMD EPYC).", "RPBE single point on a slab in our DFT code, with a search for lower electronic states (64 atoms): 29 s on 16 vCPUs (AMD EPYC).", "searches for saddles and their ends with a learned potential, and not DFT (68 atoms): 37 s on one shared H100.", "rev-vdW-DF2 relaxation of a held top in our DFT code, with the learned potential PET-MAD choosing the steps (68 atoms): 346 s on 16 vCPUs (AMD EPYC)."]}